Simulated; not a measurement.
{"formula": "InAs", "space_group": "F-43m", "property": "the optical frequencies, with the atoms that move in each", "method": {"name": "lattice dynamics at Γ, starting from the crystal as relaxed in r²SCAN", "program": "our DFT code", "run_in": "r²SCAN", "as_run": ["Our DFT code calculated the vibrations at Γ by perturbation theory in r²SCAN, for the relaxed crystal."], "in_general": "The harmonic frequencies at the zone centre of the primitive cell are calculated in the ground state's own method and magnetic order, for a metal or an insulator. They leave out the longitudinal shift, anharmonicity and the rest of the zone, so they can't show that a crystal is stable. Against 15 or more crystals' measurements, r²SCAN's and HSE06's highest frequency was typically 2 or 3% off, more if soft. Our DFT code gives the force constants, or VASP the forces on displaced atoms, from which our own scripts take them. The scripts impose the crystal's symmetry and the acoustic sum rule, and find the modes."}, "notes": ["Our DFT code calculated the vibrations at Γ by perturbation theory in r²SCAN, for the relaxed crystal."], "structure": {"cell": {"a": 6.109}, "sites": [["In", "4a", 0, 0, 0], ["As", "4c", 0.25, 0.25, 0.25]], "relaxed_in": "r²SCAN", "starting_structure": "a measured one from the Crystallography Open Database"}, "values": {"lowest_optical_vibration_at_Γ_in_cm⁻¹": 210, "highest_vibration_at_Γ_without_the_longitudinal_shift_in_cm⁻¹": 210}, "notes_on_the_results": {"notes": ["Optical vibrations at Γ in cm⁻¹: 210 (×3). Its kinetic energy is 61% As and 39% In. In a polar crystal these are the transverse frequencies.", "Each element's frequency in cm⁻¹, if one of its atoms moved in every primitive cell, all in step, with the other atoms held, as a root mean square over sites and directions: In 132 and As 163. The root mean square of all the frequencies at Γ, with the three acoustic ones as zero, is 148 cm⁻¹."]}, "run_times": {"this_calculation": ["Our DFT code, r²SCAN DFPT Γ-point phonons with their ground state (2 atoms, 15×15×15 k-mesh): 51 s on 16 vCPUs (Intel Xeon)."]}}